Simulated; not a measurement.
{"formula": "Sc(SeO3)Br", "space_group": "Pnma", "property": "relaxed structure and formation energy", "method": {"name": "r²SCAN", "program": "dft", "known_error": "On oxides and halides in our tests, it missed measured formation enthalpies by 0.07 eV per atom and volumes by 1% on average. Its competing phases and elements may have used any of our builds. Put on one zero, their energies agreed within 0.13 meV per atom in nine of ten, but about one magnetic run in fifty ended in another state."}, "notes": ["A learned potential took the relaxation's first steps, and DFT finished it. No distortion of lower symmetry was looked for, except any that an order of spins or orbitals brings, so the crystal may be unstable against one.", "The hull is built from a list of measured and predicted phases of these elements, in the same method. Most of those were relaxed by a learned potential and then loosely by DFT, which in a few left the potential's cell as it was.", "In our tests the cohesive energies of 22 transition metals missed by 0.4 eV per atom on average, and a compound carries its elements' errors in proportion.", "A label such as O1 counts that element's sites, in the structure's order.", "Our list of phases has no other structure of this formula, so none was compared.", "The gap in r²SCAN is typically 20 to 30% too narrow, by our tests."], "values": {"formation_energy_eV_per_atom": -1.995, "energy_above_hull_meV_per_atom": 0, "cohesive_energy_eV_per_atom": 4.73, "band_gap_eV": 3.87, "gap_is_direct": false, "least_direct_gap_eV": 3.88, "density_g_per_cm3": 4.09, "volume_Å3_per_atom": 17.04, "magnetic_order": "none", "dimensions_of_bonding": 3, "is_polar": false, "nearest_neighbours_Å": {"Se–O": 1.68, "Sc–O": 2.04, "Sc–Br": 2.76}, "neighbours": {"Sc": "5 O (1 at 2.04, 2 at 2.12 and 2 at 2.20 Å) and 2 Br at 2.76 and 2.83 Å [ScO₅Br₂ pentagonal bipyramid]", "Se": "3 O (1 at 1.68 and 2 at 1.73 Å) [SeO₃ trigonal pyramid]", "Br": "2 Sc at 2.76 and 2.83 Å (142° apart)", "O1": "1 Se at 1.68 Å and 1 Sc at 2.04 Å (Se–O–Sc 138°)", "O2": "1 Se at 1.73 Å and 2 Sc at 2.12 and 2.20 Å"}, "shortest_distances_of_other_pairs_Å": {"Sc–Se": 3.11, "Sc–Sc": 3.57}, "lowest_mixture_of_other_formulas": [{"formula": "Sc2O2(SeO3)", "space_group": "P2_1/c", "share_of_atoms": 0.5, "formation_energy_eV_per_atom": -2.751, "structure_is_from": "OQMD"}, {"formula": "Sc2(SeO3)3", "space_group": "P6_3/m", "share_of_atoms": 0.292, "formation_energy_eV_per_atom": -1.937, "structure_is_from": "the Materials Project"}, {"formula": "SeBr4", "space_group": "C2/c", "share_of_atoms": 0.208, "formation_energy_eV_per_atom": -0.159, "structure_is_by_analogy": true}], "energy_above_that_mixture_meV_per_atom": -21}, "structure": {"cell": {"a": 7.283, "b": 6.526, "c": 8.604}, "sites": [["Sc", "4c", 0.0948, 0.25, 0.0273], ["Se", "4c", 0.2141, 0.25, 0.6363], ["Br", "4c", 0.4379, 0.25, 0.1807], ["O", "4c", 0.2497, 0.25, 0.8291], ["O", "8d", 0.1303, 0.5674, 0.0723]], "relaxed_in": "r²SCAN", "before_relaxation": {"source": "a guess, made by putting other elements into another crystal's structure, and relaxing or resizing it with learned potentials", "space_group": "Pnma", "cell": {"a": 7.246, "b": 6.565, "c": 8.627}, "sites": [["Sc", "4c", 0.0949, 0.25, 0.028], ["Se", "4c", 0.2148, 0.25, 0.6383], ["Br", "4c", 0.438, 0.25, 0.1807], ["O", "4c", 0.2515, 0.25, 0.831], ["O", "8d", 0.1293, 0.568, 0.0735]]}}, "notes_on_the_results": {"notes": ["Through its 2 Br and 5 O, Sc shares edges with 2 Sc and 1 Se, and corners with 2 Sc and 3 Se. Through its 3 O, Se shares an edge with 1 Sc, and corners with 3 Sc.", "The formation energy is relative to hcp Sc (ferromagnetic in r²SCAN, unlike the real metal; the moments lower that metal by about 40 meV per Sc atom), trigonal Se, solid Br₂ and O₂ molecules.", "The relaxed crystal is itself among the listed phases, one built by analogy with a form of ScSeClO₃.", "No moments survive from a start with parallel spins.", "The band gap is indirect, from a point near k = (0.14, 0.34, 0.04) to a point near k = (0.43, 0.43, 0.47). The least direct gap lies at a point near k = (0, 0.42, 0). Here k is in the reciprocal axes of the conventional cell."]}, "run_times": {"relaxation_and_ground_state": ["The learned potential PET-MAD, first guess at the structure, which DFT may not use (24 atoms): 10 s on 4 vCPUs (AMD EPYC).", "r²SCAN single point (24 atoms, 24 k-points, spin-polarised): 32 s on 4 vCPUs (Intel Xeon).", "r²SCAN single point (24 atoms, 96 k-points): 11 s on 16 vCPUs (Intel Xeon).", "r²SCAN relaxation (24 atoms, 24 k-points, 6 steps): 13 s on 16 vCPUs (Intel Xeon).", "r²SCAN single point with band energies, 3 runs (24 atoms, 24 k-points): from 10 s (bands at 43 k-points) to 16 s (bands at 35 k-points) on 16 vCPUs (Intel Xeon), summing to 38 s.", "Together these used 19 vCPU-minutes."]}}